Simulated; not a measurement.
{"formula": "Hf2Ir5Ge", "space_group": "Pbam", "property": "relaxed structure and formation energy", "method": {"name": "r²SCAN", "program": "our DFT code", "known_error": "On alloys and other crystals with few anions or none in our tests, it missed measured formation enthalpies by 0.05 eV per atom and volumes by 1.5% on average. Its competing phases and elements may have used any of our builds. Put on one zero, their energies agreed within 0.13 meV per atom in nine of ten, but about one magnetic run in fifty ended in another state."}, "notes": ["A learned potential took the relaxation's first steps, and DFT finished it. No distortion of lower symmetry was looked for, except any that an order of spins or orbitals brings, so the crystal may be unstable against one.", "The values with spin–orbit coupling rest on a further run, with no atom moved. All the others leave it out. In our tests on six compounds, our DFT code and VASP differed by 0.01 eV per atom on average in the coupling's effect on the formation energy.", "The hull is built from a list of measured and predicted phases of these elements, in the same method. Most of those were relaxed by a learned potential and then loosely by DFT, which in a few left the potential's cell as it was.", "In our tests the cohesive energies of 22 transition metals missed by 0.4 eV per atom on average, and a compound carries its elements' errors in proportion.", "The states at the Fermi level are averaged over about 0.1 eV.", "A label such as Ir1 counts that element's sites, in the structure's order.", "The formation energy is relative to hcp Hf, fcc Ir and diamond Ge.", "Our list of phases has no other structure of this formula, so none was compared."], "structure": {"cell": {"a": 5.572, "b": 10.994, "c": 4.026}, "sites": [["Hf", "4g", 0.1924, 0.1382, 0], ["Ir", "2b", 0, 0, 0.5], ["Ir", "4g", 0.197, 0.3888, 0], ["Ir", "4h", 0.0523, 0.749, 0.5], ["Ge", "2d", 0, 0.5, 0.5]], "relaxed_in": "r²SCAN", "before_relaxation": {"source": "a guess, made by putting other elements into another crystal's structure, and relaxing or resizing it with learned potentials", "space_group": "Pbam", "cell": {"a": 5.561, "b": 11.036, "c": 4.029}, "sites": [["Hf", "4g", 0.2013, 0.1366, 0], ["Ir", "2b", 0, 0, 0.5], ["Ir", "4g", 0.2059, 0.3857, 0], ["Ir", "4h", 0.0454, 0.7515, 0.5], ["Ge", "2d", 0, 0.5, 0.5]]}}, "values": {"formation_energy_eV_per_atom": -0.854, "energy_above_hull_meV_per_atom": 0, "cohesive_energy_eV_per_atom": 7.38, "band_gap_eV": 0.0, "states_at_fermi_level_per_eV_per_atom": 0.32, "unenhanced_sommerfeld_coefficient_mJ_per_K2_per_mol_of_atoms": 0.76, "density_g_per_cm3": 18.73, "volume_Å3_per_atom": 15.41, "magnetic_order": "none", "formation_energy_with_spin_orbit_eV_per_atom": -0.836, "band_gap_with_spin_orbit_eV": 0.0, "states_at_fermi_level_with_spin_orbit_per_eV_per_atom": 0.35, "dimensions_of_bonding": 3, "is_polar": false, "nearest_neighbours_Å": {"Ir–Ge": 2.6, "Hf–Ir": 2.73}, "neighbours": {"Hf": "10 Ir at 2.73 to 2.83 Å and 2 Ge at 3.05 Å [cuboctahedron]", "Ir1": "4 Hf at 2.74 Å, 6 Ir (2 at 2.77 and 4 at 2.90 Å) and 2 Ge at 2.79 Å [cuboctahedron]", "Ir2": "2 Ge at 2.60 Å, 4 Hf at 2.76 to 2.83 Å and 6 Ir (2 at 2.88, 2 at 2.89 and 2 at 2.90 Å)", "Ir3": "4 Hf (2 at 2.73 and 2 at 2.75 Å), 1 Ge at 2.75 Å and 7 Ir at 2.77 to 2.89 Å [cuboctahedron]", "Ge": "8 Ir (4 at 2.60, 2 at 2.75 and 2 at 2.79 Å) and 4 Hf at 3.05 Å [cuboctahedron]"}, "shortest_distances_of_other_pairs_Å": {"Hf–Hf": 3.72}, "lowest_mixture_of_other_formulas": [{"formula": "HfIr3", "space_group": "Pm-3m", "share_of_atoms": 0.643, "formation_energy_eV_per_atom": -0.848, "structure_is_from": "the Materials Project"}, {"formula": "Hf4Ir7Ge6", "space_group": "Im-3m", "share_of_atoms": 0.304, "formation_energy_eV_per_atom": -0.786, "structure_is_by_analogy": true}, {"formula": "HfIrGe", "space_group": "Pnma", "share_of_atoms": 0.054, "formation_energy_eV_per_atom": -0.895, "structure_is_from": "the Materials Project"}], "energy_above_that_mixture_meV_per_atom": -22}, "notes_on_the_results": {"notes": ["The relaxed crystal is itself among the listed phases, one built by analogy with a form of Hf₂Rh₅Ge.", "No lower state came from starting with parallel spins."]}, "run_times": {"relaxation_and_ground_state": ["The learned potential PET-MAD, first guess at the structure, which DFT may not use (16 atoms): 10 s on 4 vCPUs (AMD EPYC).", "Our DFT code, r²SCAN single point, 2 runs (16 atoms): 28 s (32 k-points, spin-polarised) and 38 s (140 k-points, light settings) on 4 vCPUs (Intel Xeon).", "Our DFT code, r²SCAN single point, 3 runs (16 atoms): from 12 s (140 k-points, spin-polarised, light settings) to 15 s (378 k-points) on 16 vCPUs, summing to 41 s.", "Our DFT code, r²SCAN relaxation (16 atoms, 180 k-points, 6 steps): 18 s on 16 vCPUs (AMD EPYC).", "Our DFT code, r²SCAN single point with band energies (16 atoms, 180 k-points, bands at 179 k-points): 17 s on 16 vCPUs (AMD EPYC).", "Our DFT code, r²SCAN single point with density of states (16 atoms, 108 k-points, 864-point k-mesh for the density of states): 19 s on 16 vCPUs (AMD EPYC).", "Our DFT code, r²SCAN+SOC single point with density of states (16 atoms, 108 k-points, 864-point k-mesh for the density of states): 81 s on 16 vCPUs (AMD EPYC).", "Together these used 52 vCPU-minutes."]}}